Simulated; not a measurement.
{"formula": "Ba10Cu5O17", "space_group": "P-1", "property": "surface energy and work function", "of": {"face": "(0 1 0)", "terminations": ["Cu, with BaO at 0.18 Å beneath it as cut", "BaO, with O at 0.77 Å beneath it as cut"]}, "method": {"name": "r²SCAN on a slab", "program": "dft", "known_error": "In our r²SCAN tests on four faces of Fe and Ni, work functions were 0.25 to 1.0 eV too low, and Fe's mean surface energy matched measurement; other magnets' are untested."}, "notes": ["The slab was started in the crystal's magnetic order, and no other was tried at the face.", "The surface stress is rough: in our test on one face of a metal, it went from 0.8 to 1.9 N/m with the mesh and the thickness.", "The moments are sizes, for each element's outermost atoms, however deep those lie. Each is within a sphere whose radius is about 0.4 of its atom's shortest bond, so a change in that bond at the face changes the value by that alone.", "The cut breaks 18.0 Ba–O (2.65 to 2.93 Å) and 3.3 Cu–O (1.89 to 2.38 Å) bonds per nm², for the two new faces together.", "The slab's two sides differ, so its energy and stress are their means, and any pair of numbers is in the order of the terminations.", "The slab is bare and stoichiometric. A learned potential (PET-OMat) chose its cut and starting positions, from which r²SCAN relaxed it, with its middle held. A reconstruction may have been missed, and no other thickness was tried.", "The remaining notes are on the crystal's structure and ground state.", "Without a U, r²SCAN can turn an insulating oxide or halide with moments into a metal.", "r²SCAN can give a metal moments that are too large, or that the real one lacks, and can choose the wrong order."], "values": {"mean_surface_energy_J_per_m2": 0.77, "work_function_eV": [3.61, 3.01], "mean_tensile_surface_stress_averaged_over_directions_N_per_m": 0.6, "outer_atoms_move_out_from_slab_middle_A": [{"Cu": -0.4}, {"Ba": -0.03, "O": -0.21}], "moment_within_spheres_of_topmost_atoms_μB": [{"Cu": 0.51}, {"Cu": 0.0}], "their_moment_within_spheres_in_the_crystal_μB": [{"Cu": 0.35}, {"Cu": 0.01}]}, "structure": {"cell": {"a": 5.707, "b": 8.989, "c": 10.693, "alpha": 93.84, "beta": 91.67, "gamma": 107.13}, "sites": [["Ba", "2i", 0.0351, 0.0304, 0.684], ["Ba", "2i", 0.1995, 0.3733, 0.9109], ["Ba", "2i", 0.2185, 0.4288, 0.283], ["Ba", "2i", 0.3956, 0.7729, 0.5127], ["Ba", "2i", 0.4111, 0.8253, 0.882], ["Cu", "1a", 0, 0, 0], ["Cu", "2i", 0.2074, 0.3988, 0.6008], ["Cu", "2i", 0.3831, 0.7929, 0.206], ["O", "1h", 0.5, 0.5, 0.5], ["O", "2i", 0.0774, 0.6917, 0.3072], ["O", "2i", 0.0884, 0.1759, 0.1161], ["O", "2i", 0.0988, 0.2291, 0.4747], ["O", "2i", 0.2786, 0.0854, 0.914], ["O", "2i", 0.28, 0.5842, 0.711], ["O", "2i", 0.2849, 0.632, 0.0748], ["O", "2i", 0.4107, 0.2968, 0.7036], ["O", "2i", 0.4524, 0.9812, 0.3089]], "relaxed_in": "r²SCAN", "starting_structure": "a calculated one from the Materials Project", "slab": {"atoms": 128, "thickness_A": 17.1, "surface_cell": {"a": 10.69, "b": 11.41, "gamma": 91.7}}}, "ground_state": {"method": "r²SCAN", "program": "dft", "energy_above_hull_meV_per_atom": 40, "magnetic_order": "antiferromagnetic"}, "notes_on_the_results": {"notes": ["Another cut of this face gives 0.75 J/m², as the mean of its two sides.", "Another cut of this face gives 0.86 J/m²."]}, "run_times": {"this_property": ["The learned potential PET-OMat, first guess at the structure, which DFT may not use (64 atoms): 14 s on 4 vCPUs (AMD EPYC).", "The learned potential PET-OMat, screening and relaxations of candidate slabs, 5 runs: from 9 s (at most 96 atoms) to 2.4 min (at most 150 atoms, 4 faces) on 16 vCPUs, summing to 8.3 min.", "r²SCAN relaxation in a fixed cell, 3 runs (spin-polarised, cell with vacuum): from 14 min (64 atoms, 20 k-points, 6 steps) to 26 min (128 atoms, 12 k-points, 8 steps) on 16 vCPUs (Intel Xeon), summing to 55 min.", "r²SCAN relaxation in a fixed cell, 3 runs (128 atoms, 16 k-points, spin-polarised, cell with vacuum): from 23 min (9 steps) to 38 min (7 steps) on 32 vCPUs (Intel Xeon), summing to 85 min.", "r²SCAN single point, 6 runs (spin-polarised): from 6.0 min (64 atoms, 245 k-points) to 16 min (64 atoms, 240 k-points) on 16 vCPUs, summing to 56 min.", "r²SCAN single point, 3 runs (128 atoms, 30 k-points, spin-polarised, cell with vacuum): 21 to 24 min each on 32 vCPUs (Intel Xeon), summing to 66 min.", "r²SCAN single point with band energies, 3 runs (spin-polarised, cell with vacuum): from 7.0 min (128 atoms, 20 k-points, bands at 14 k-points) to 21 min (64 atoms, 35 k-points, bands at 17 k-points) on 16 vCPUs, summing to 43 min.", "r²SCAN single point with band energies (128 atoms, 30 k-points, bands at 14 k-points, spin-polarised, cell with vacuum): 31 min on 32 vCPUs (Intel Xeon).", "Together these used 140 vCPU-hours.", "These runs were for 6 cuts of its faces together."]}}